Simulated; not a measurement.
{"formula": "Pd2Zn", "space_group": "Pnma", "property": "shifts of the vibrations at Γ with pressure", "method": {"name": "harmonic modes at Γ, from force constants by perturbation theory in r²SCAN, in cells with 2% less and more volume, with the shape and atoms relaxed", "program": "The DFT code, with our own scripts for the modes and their slopes", "known_error": "In our only test on a metal, Sb, the slope was nearly twice the measured one, while in 14 insulators without moments, half of 62 measured slopes, all under 10 cm⁻¹ per GPa, were met within 0.4."}, "notes": ["A Grüneisen parameter is −d ln ν/d ln V, and a slope is that times the frequency over the bulk modulus, both at zero pressure and 0 K.", "In our tests, two codes' Grüneisen parameters differed by up to 0.15 for lines above 170 cm⁻¹, and mostly by up to 0.4 for those from 90 to 150, and none under 90 was compared. For a line near 90 cm⁻¹ that pressure softens fast, they were −5.9 and −4.4.", "In our tests on 20 non-magnetic metals in r²SCAN, 1.5 times the k-points along each axis changed the highest line's Grüneisen parameter by 3% or less in 18, and by 10 and 14% in the other two.", "The k-points can move a metal's low modes far: in our tests a denser mesh raised one by half in one metal, and made a large imaginary one real in another."], "caution": "Some of these results are doubtful; see the notes after them.", "values": {"highest_mode_slope_cm-1_per_GPa": 3.4, "highest_mode_gruneisen_parameter": 2.47, "least_gruneisen_parameter_of_modes_from_50_cm-1": 1.5, "modes": [{"frequency_cm-1": 69, "symmetry": "Ag", "allowed_in": "Raman", "gruneisen_parameter": 1.6, "slope_cm-1_per_GPa": 0.7, "kinetic_energy_and_motion": "Pd 84%, Zn 16%"}, {"frequency_cm-1": 70, "symmetry": "B1u", "allowed_in": "infrared", "gruneisen_parameter": 1.5, "slope_cm-1_per_GPa": 0.7, "kinetic_energy_and_motion": "Pd 62%, Zn 38%"}, {"frequency_cm-1": 75, "symmetry": "B2g", "allowed_in": "Raman", "gruneisen_parameter": 1.9, "slope_cm-1_per_GPa": 0.9, "kinetic_energy_and_motion": "Pd 53%, Zn 47%"}, {"frequency_cm-1": 85, "symmetry": "Ag", "allowed_in": "Raman", "gruneisen_parameter": 1.7, "slope_cm-1_per_GPa": 0.9, "kinetic_energy_and_motion": "Pd 53%, Zn 47%"}, {"frequency_cm-1": 90, "symmetry": "Au", "allowed_in": "neither Raman nor infrared", "gruneisen_parameter": 2.6, "slope_cm-1_per_GPa": 1.4, "kinetic_energy_and_motion": "Pd 71%, Zn 29%"}, {"frequency_cm-1": 94, "symmetry": "B3u", "allowed_in": "infrared", "gruneisen_parameter": 2.0, "slope_cm-1_per_GPa": 1.1, "kinetic_energy_and_motion": "Pd 78%, Zn 22%"}, {"frequency_cm-1": 102, "symmetry": "B3g", "allowed_in": "Raman", "gruneisen_parameter": 2.6, "slope_cm-1_per_GPa": 1.6, "kinetic_energy_and_motion": "Pd 68%, Zn 32%"}, {"frequency_cm-1": 103, "symmetry": "B1g", "allowed_in": "Raman", "gruneisen_parameter": 2.2, "slope_cm-1_per_GPa": 1.4, "kinetic_energy_and_motion": "Pd 95%"}, {"frequency_cm-1": 108, "symmetry": "Ag", "allowed_in": "Raman", "gruneisen_parameter": 2.3, "slope_cm-1_per_GPa": 1.5, "kinetic_energy_and_motion": "Pd 93%"}, {"frequency_cm-1": 112, "symmetry": "B1g", "allowed_in": "Raman", "gruneisen_parameter": 2.5, "slope_cm-1_per_GPa": 1.7, "kinetic_energy_and_motion": "Pd 55%, Zn 45%"}, {"frequency_cm-1": 120, "symmetry": "B3u", "allowed_in": "infrared", "gruneisen_parameter": 2.1, "slope_cm-1_per_GPa": 1.5, "kinetic_energy_and_motion": "Pd 86%"}, {"frequency_cm-1": 124, "symmetry": "B2g", "allowed_in": "Raman", "gruneisen_parameter": 2.4, "slope_cm-1_per_GPa": 1.8, "kinetic_energy_and_motion": "Pd 94%"}, {"frequency_cm-1": 133, "symmetry": "Ag", "allowed_in": "Raman", "gruneisen_parameter": 2.5, "slope_cm-1_per_GPa": 2.0, "kinetic_energy_and_motion": "Pd 67%, Zn 33%"}, {"frequency_cm-1": 135, "symmetry": "Au", "allowed_in": "neither Raman nor infrared", "gruneisen_parameter": 2.6, "slope_cm-1_per_GPa": 2.1, "kinetic_energy_and_motion": "Pd 100%"}, {"frequency_cm-1": 135, "symmetry": "B3g", "allowed_in": "Raman", "gruneisen_parameter": 2.7, "slope_cm-1_per_GPa": 2.2, "kinetic_energy_and_motion": "Pd 97%"}, {"frequency_cm-1": 147, "symmetry": "B3u", "allowed_in": "infrared", "gruneisen_parameter": 2.6, "slope_cm-1_per_GPa": 2.4, "kinetic_energy_and_motion": "Pd 62%, Zn 38%"}, {"frequency_cm-1": 156, "symmetry": "B2g", "allowed_in": "Raman", "gruneisen_parameter": 2.3, "slope_cm-1_per_GPa": 2.2, "kinetic_energy_and_motion": "Pd 98%"}, {"frequency_cm-1": 160, "symmetry": "B2u", "allowed_in": "infrared", "gruneisen_parameter": 2.8, "slope_cm-1_per_GPa": 2.7, "kinetic_energy_and_motion": "Pd 100%"}, {"frequency_cm-1": 161, "symmetry": "B1u", "allowed_in": "infrared", "gruneisen_parameter": 2.8, "slope_cm-1_per_GPa": 2.7, "kinetic_energy_and_motion": "Zn 65%, Pd 35%"}, {"frequency_cm-1": 170, "symmetry": "B1u", "allowed_in": "infrared", "gruneisen_parameter": 2.74, "slope_cm-1_per_GPa": 2.8, "kinetic_energy_and_motion": "Pd 95%"}, {"frequency_cm-1": 175, "symmetry": "B3u", "allowed_in": "infrared", "gruneisen_parameter": 2.52, "slope_cm-1_per_GPa": 2.7, "kinetic_energy_and_motion": "Pd 76%, Zn 24%"}, {"frequency_cm-1": 177, "symmetry": "B2g", "allowed_in": "Raman", "gruneisen_parameter": 2.26, "slope_cm-1_per_GPa": 2.4, "kinetic_energy_and_motion": "Zn 73%, Pd 27%"}, {"frequency_cm-1": 183, "symmetry": "B2g", "allowed_in": "Raman", "gruneisen_parameter": 2.72, "slope_cm-1_per_GPa": 3.0, "kinetic_energy_and_motion": "Zn 53%, Pd 47%"}, {"frequency_cm-1": 189, "symmetry": "Ag", "allowed_in": "Raman", "gruneisen_parameter": 2.78, "slope_cm-1_per_GPa": 3.2, "kinetic_energy_and_motion": "Pd 67%, Zn 33%"}, {"frequency_cm-1": 200, "symmetry": "B2u", "allowed_in": "infrared", "gruneisen_parameter": 2.2, "slope_cm-1_per_GPa": 2.7, "kinetic_energy_and_motion": "Zn 76%, Pd 24%"}, {"frequency_cm-1": 204, "symmetry": "Au", "allowed_in": "neither Raman nor infrared", "gruneisen_parameter": 2.12, "slope_cm-1_per_GPa": 2.6, "kinetic_energy_and_motion": "Zn 71%, Pd 29%"}, {"frequency_cm-1": 204, "symmetry": "B3u", "allowed_in": "infrared", "gruneisen_parameter": 2.25, "slope_cm-1_per_GPa": 2.8, "kinetic_energy_and_motion": "Zn 79%, Pd 21%"}, {"frequency_cm-1": 205, "symmetry": "B1u", "allowed_in": "infrared", "gruneisen_parameter": 2.33, "slope_cm-1_per_GPa": 2.9, "kinetic_energy_and_motion": "Pd 56%, Zn 44%"}, {"frequency_cm-1": 210, "symmetry": "Ag", "allowed_in": "Raman", "gruneisen_parameter": 2.28, "slope_cm-1_per_GPa": 2.9, "kinetic_energy_and_motion": "Zn 64%, Pd 36%"}, {"frequency_cm-1": 211, "symmetry": "B3g", "allowed_in": "Raman", "gruneisen_parameter": 2.22, "slope_cm-1_per_GPa": 2.9, "kinetic_energy_and_motion": "Zn 65%, Pd 35%"}, {"frequency_cm-1": 217, "symmetry": "B1u", "allowed_in": "infrared", "gruneisen_parameter": 2.4, "slope_cm-1_per_GPa": 3.2, "kinetic_energy_and_motion": "Pd 76%, Zn 24%"}, {"frequency_cm-1": 226, "symmetry": "B1g", "allowed_in": "Raman", "gruneisen_parameter": 2.43, "slope_cm-1_per_GPa": 3.3, "kinetic_energy_and_motion": "Pd 50%, Zn 50%"}, {"frequency_cm-1": 228, "symmetry": "B2g", "allowed_in": "Raman", "gruneisen_parameter": 2.47, "slope_cm-1_per_GPa": 3.4, "kinetic_energy_and_motion": "Pd 82%, Zn 18%"}], "bulk_modulus_GPa": 165, "percent_change_of_axes_for_1_percent_of_volume": {"a": 0.37, "b": 0.33, "c": 0.3}}, "structure": {"cell": {"a": 5.349, "b": 4.151, "c": 7.742}, "sites": [["Pd", "4c", 0.0403, 0.25, 0.2233], ["Pd", "4c", 0.1717, 0.25, 0.5692], ["Zn", "4c", 0.1849, 0.25, 0.9006]], "relaxed_in": "r²SCAN", "starting_structure": "a calculated one from the Materials Project"}, "ground_state": {"method": "r²SCAN", "program": "dft", "energy_above_hull_meV_per_atom": 0, "magnetic_order": "none"}, "notes_on_the_results": {"notes": ["If it's really a metal, free electrons largely hide the infrared lines.", "A separate calculation of its harmonic spectrum, by frozen waves, found no imaginary mode at its own wavevectors.", "The remaining notes are on the crystal's structure and ground state.", "Learned potentials relaxed some other structures of this formula and put them higher, and DFT didn't calculate them, so one may still be lower."]}, "run_times": {"this_property": ["r²SCAN relaxation in a fixed cell, 8 runs (12 atoms, 504 k-points): from 8 s (1 step) to 39 s (3 steps) on 16 vCPUs, summing to 2.7 min.", "r²SCAN DFPT Γ-point phonons with their ground state, 3 runs (12 atoms, 504 k-points): 45 to 55 min each on 16 vCPUs (Intel Xeon), summing to 2.6 h.", "Together these used 42 vCPU-hours."]}}